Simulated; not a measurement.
{"formula": "Sr2AlZrO6", "space_group": "Fm-3m", "property": "magnetic ground state among collinear orders", "method": {"name": "r²SCAN", "program": "dft", "known_error": "On oxides and halides that come out as metals without a U in our tests, it told rightly whether a magnet has a net moment or is an antiferromagnet in 25 of 44, and gave moments to 32 of 38 that have no magnetic order. Its competing phases and elements may have used any of our builds. Put on one zero, their energies agreed within 0.13 meV per atom in nine of ten, but about one magnetic run in fifty ended in another state."}, "notes": ["The moments are spins alone, and a site's is that within a sphere whose radius is about 0.4 of its atom's shortest bond.", "r²SCAN can give a metal moments that are too large, or that the real one lacks, and can choose the wrong order."], "caution": "Some of these results are doubtful; see the notes after them.", "values": {"magnetic_order": "ferromagnetic", "kind_of_order_is_decided_in_this_method": false, "net_moment_μB_per_formula_unit": 0.99, "magnetisation_T": 0.093, "site_moments_μB": {"O": 0.16}, "spin_polarisation_at_fermi_level_percent": -74, "list_of_orders": [{"order": "parallel spins", "energy_meV_per_magnetic_atom": 0}, {"order": "no moments", "energy_meV_per_magnetic_atom": 4.8}]}, "structure": {"cell": {"a": 7.934}, "sites": [["Sr", "8c", 0.25, 0.25, 0.25], ["Al", "4a", 0, 0, 0], ["Zr", "4b", 0.5, 0.5, 0.5], ["O", "24e", 0.2388, 0, 0]], "relaxed_in": "r²SCAN", "starting_structure": "a calculated one from the Alexandria database"}, "ground_state": {"method": "r²SCAN", "program": "dft", "energy_above_hull_meV_per_atom": 71}, "notes_on_the_results": {"notes": ["By their coarse meshes of k-points, the list's energies can be several meV off.", "The polarisation is averaged over about 0.1 eV, and is negative since it favours the minority spin.", "The magnetic order is undecided, since the lowest states are too close to rank with confidence. One of them has no moments, and the values are for another.", "This is the lowest state found from 11 collinear starts. The list's distances and energies, per O, are from rougher runs with fewer k-points, on the structure relaxed from parallel spins. With the full k-points, and relaxed only where that promised a gain, the best other state lies 2.9 meV per O higher.", "The majority spin has a gap of 5.19 eV, with the Fermi level within 0.05 eV of its lower edge. The crystal's carriers and moments are those of holes in its anions' p bands. A functional without exact exchange spreads such holes too far, and so can a hybrid on the same symmetric structure. A real crystal would probably trap them, on single anions or in bonds between two, and not be a magnetic metal."]}}